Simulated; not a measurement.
{"material": "C2/m Al₂O₃(100) on Fm-3m Cu(100)", "what": "A dielectric film's permittivity, and the inverse capacitance of its ideal interface, calculated in r²SCAN+rVV10", "check_against_measurements": "The interface capacitance from this method failed its check against measurements, so it is only an ideal, abrupt interface's and shouldn't be taken for a real device's. On six measured capacitors it did worse than guessing, being about 60 m²/F too low for two of amorphous Al₂O₃, for which sapphire stood in, and from 7 too low to 9 too high for the others. The permittivities were far better than guessing, but also missed the bars that were set beforehand: the static one through a few crystals with soft modes, and the electronic one narrowly.", "cell": {"method": "Both lattices are from r²SCAN+rVV10 in VASP, and the electrode is strained to fit the film. This is the pair's smallest fit, whose faces needn't be those that would grow. The learned potential PET-MAD, with D3's dispersion, relaxed 32 placings and chose the endings and how the two lie. r²SCAN+rVV10 in our DFT code then relaxed the stack to 0.01 eV/Å, within any symmetry that it nearly had, and with the electrode's last 3 Å held where that potential left it. The DFT runs have no spin. It wasn't searched for unstable modes, and nothing tests whether the two would react.", "film": {"bulk_lattice_lengths_A": [11.754, 2.903, 5.61], "atoms": 80, "thickness_between_outer_atoms_A": 21.0, "plane_at_the_interface_before_relaxing": "2 Al and 4 O"}, "electrode": {"bulk_lattice_lengths_A": [3.569, 3.569, 3.569], "atoms": 30, "thickness_between_outer_atoms_A": 8.7, "plane_at_the_interface_before_relaxing": "5 Cu", "strain_in_the_plane": "+2.9% and −0.6%"}, "shortest_distance_across": "2.54 Å, from the electrode's Cu to the film's O"}, "definitions": "The permittivity is along the film's normal. For a film of thickness t, 1/C per area is t/(ε ε₀) plus this one interface's inverse capacitance, and a capacitor's other interface adds its own. t counts from where the film would begin if all its atoms had the density of its middle, and each Å by which that plane is moved into the film adds 11.29/ε m²/F. A negative value only means that the film acts thinner than t. The added oxide thickness is the same quantity in Å of SiO₂. The electrode's imperfect screening is included. A small part of that, the Fermi level's rise within its bands, was worked out from its levels outside the program. Here t counts from 1.51 Å above the electrode's highest atom. Our DFT code's own output counts t from the input's dielectric_boundary, midway between the two sides, and lacks that small part, so it prints another value.", "with_relaxed_ions": {"method": "r²SCAN+rVV10, on 5×5 k-points with 0.15 eV of Gaussian smearing. A charged sheet over the film draws in 3×10¹² electrons per cm², and the values come from a straight line through the potential's change in the film. The ions relax in its field, at 0 K, with the film free along its normal and in shear but clamped in its plane. Constant forces cancel those that the first relaxation left.", "program": "Our DFT code (PAW, 500 eV)", "known_error": "The permittivity was a median of 4% from measurements at room temperature, on 39 crystals, but four of the five measured above 30 came out 18 to 110% too high. The inverse capacitance failed its check, and in trials on about 40 stacks a thicker film, a tighter relaxation or an electrode's finer k-mesh moved it by up to 0.8 m²/F, but for one that then fell into another structure.", "errors_from_the_lines_bend_and_any_leak_alone": {"permittivity": 0.02, "inverse_capacitance_m2_per_F": 0.04}, "static_permittivity": 8.12, "inverse_interface_capacitance_m2_per_F": -0.2, "added_oxide_thickness_A": -0.1}, "with_frozen_ions": {"method": "r²SCAN+rVV10, on 5×5 k-points with 0.15 eV of Gaussian smearing. A charged sheet over the film draws in 3×10¹² electrons per cm², and the values come from a straight line through the potential's change in the film. The ions are frozen.", "program": "Our DFT code (PAW, 500 eV)", "known_error": "The permittivity was 5% too high on average, against 36 measured crystals. This inverse capacitance wasn't compared with measurements. A k-mesh twice as fine moved it by up to 0.3 m²/F on ten electrodes. VASP repeated it within 0.5 on five of the six stacks that had a value in both codes.", "errors_from_the_lines_bend_and_any_leak_alone": {"permittivity": 0.02, "inverse_capacitance_m2_per_F": 0.3}, "electronic_permittivity": 3.02, "inverse_interface_capacitance_m2_per_F": 0.6, "added_oxide_thickness_A": 0.2}, "bulk_crystal": {"method": "The dielectric response of the film's bulk crystal in r²SCAN+rVV10, along the film's normal, at 0 K and in a fixed cell", "program": "our DFT code", "known_error": "Against measurements, the electronic value was 5% too high on average (41 crystals). The static one was a median of 5% off (43), but up to 60% too high where a mode is soft, and over three times too high in rutile.", "pressure_at_this_lattice_GPa": 0.7, "static_permittivity": 8.03, "electronic_permittivity": 3.01}, "structure": {"about": "As relaxed above. The first 80 atoms are the film's.", "cell_in_the_plane_A": [[0.0, 5.61], [-5.806, 0.0]], "symbols": "O O Al Al O O Al Al O O O O Al Al O O Al Al O O O O Al Al O O Al Al O O O O Al Al O O Al Al O O O O Al Al O O Al Al O O O O Al Al O O Al Al O O O O Al Al O O Al Al O O O O Al Al O O Al Al O O Cu Cu Cu Cu Cu Cu Cu Cu Cu Cu Cu Cu Cu Cu Cu Cu Cu Cu Cu Cu Cu Cu Cu Cu Cu Cu Cu Cu Cu Cu", "positions_A": "-1.49 1.11 38.13; -1.49 4.27 38.10; -2.94 5.50 37.87; -1.49 2.68 37.29; -2.94 2.67 36.28; -2.94 5.52 36.06; -1.49 5.49 35.09; -2.94 2.76 34.40; -1.49 3.93 34.31; -1.49 1.42 34.20; -2.94 2.59 32.44; -0.04 0.07 32.32; -1.49 1.26 32.27; -2.94 4.12 31.51; -1.49 4.07 30.53; -1.49 1.37 30.41; -2.94 1.32 29.43; -1.49 4.20 28.66; -2.94 5.37 28.62; -0.04 2.84 28.49; -1.49 4.03 26.73; -1.49 1.49 26.60; -2.94 2.67 26.56; -1.49 5.55 25.79; -2.94 5.50 24.81; -2.94 2.80 24.70; -1.49 2.75 23.71; -2.94 0.01 22.95; -1.49 1.19 22.90; -1.49 4.28 22.78; -2.94 5.45 21.02; -5.84 2.93 20.90; -1.49 4.11 20.83; -2.94 1.38 20.11; -1.49 1.34 19.13; -1.49 4.21 18.96; -5.84 4.18 17.96; -1.49 1.37 17.29; -5.85 2.59 17.15; -5.82 0.12 17.10; -4.39 1.11 38.13; -4.39 4.27 38.10; -5.84 5.50 37.87; -4.39 2.68 37.29; -5.84 2.67 36.28; -5.84 5.52 36.06; -4.39 5.49 35.09; -5.84 2.76 34.40; -4.39 3.93 34.31; -4.39 1.42 34.20; -5.84 2.59 32.44; -2.94 0.07 32.32; -4.39 1.26 32.27; -0.04 4.12 31.51; -4.39 4.07 30.53; -4.39 1.37 30.41; -0.04 1.32 29.43; -4.39 4.20 28.66; -0.04 5.37 28.62; -2.94 2.84 28.49; -4.39 4.03 26.73; -4.39 1.49 26.60; -0.04 2.67 26.56; -4.39 5.55 25.79; -0.04 5.50 24.81; -0.04 2.80 24.70; -4.39 2.75 23.71; -0.04 0.01 22.95; -4.39 1.19 22.90; -4.39 4.28 22.77; -0.04 5.45 21.02; -2.94 2.93 20.90; -4.39 4.10 20.84; -0.04 1.38 20.11; -4.39 1.34 19.14; -4.39 4.21 18.96; -2.94 4.19 17.96; -4.39 1.37 17.30; -2.96 2.62 17.15; -2.93 0.15 17.11; -5.67 3.64 6.00; -1.61 4.20 7.69; -5.67 3.64 9.45; -1.61 4.20 11.20; -5.65 3.65 12.94; -1.61 4.19 14.57; -3.35 4.76 6.00; -5.09 5.32 7.69; -3.35 4.76 9.45; -5.09 5.33 11.18; -3.38 4.76 12.95; -5.12 5.34 14.69; -4.51 1.39 6.00; -0.45 1.95 7.69; -4.51 1.39 9.44; -0.44 1.96 11.19; -4.51 1.39 12.96; -0.45 1.99 14.65; -2.19 2.51 6.00; -3.93 3.07 7.69; -2.19 2.51 9.45; -3.93 3.07 11.19; -2.19 2.49 12.94; -3.91 3.06 14.65; -1.03 0.27 6.00; -2.77 0.83 7.69; -1.03 0.27 9.45; -2.77 0.83 11.19; -1.03 0.28 12.94; -2.76 0.81 14.67"}, "run_times": ["structure search with the learned potential PET-MAD and D3 (110 atoms): 233 s on 16 vCPUs (Intel Xeon).", "r²SCAN+rVV10 relaxation of the stack in our DFT code (110 atoms): 392 s on 16 vCPUs (AMD EPYC).", "r²SCAN+rVV10 gating of the stack with frozen ions in our DFT code (110 atoms): 585 s on 16 vCPUs (AMD EPYC).", "r²SCAN+rVV10 gating of the stack with relaxed ions in our DFT code (110 atoms): 1,560 s on 32 vCPUs (AMD EPYC).", "r²SCAN+rVV10 dielectric response of the bulk crystal in our DFT code (10 atoms): 61 s on 16 vCPUs (AMD EPYC)."]}